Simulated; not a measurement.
{"series": "Capture at the levels of Y_Al–Zn_Al in wurtzite AlN", "what_changes": "the charge", "about": "These values are gathered from the members' own records, and the series may have further members that aren't given here. A pair of members is compared in the methods that have both. The methods disagree on it if two put it in opposite orders, each by more than any stated margin, and it's otherwise too close to tell if one is within that margin. Signs are counted likewise. A percentage is null where the mean size is within the margin. Agreement between methods doesn't show that they're right.", "quantities": [{"quantity": "the level above the valence band, in eV", "methods_and_checks": ["DFT, in supercells of 120 to 224 sites, with the screened hybrid HSE06, r²SCAN with 1/ε∞ of exact exchange (DD-r²SCAN), the middle-range hybrid HISS and plain r²SCAN. Each has its own band edges and its own curves, along the line between the two charges' minima. A small v is a vacancy. HSE06's levels passed their lab check, missing 55 measured ones, mostly in Si, Ge and GaN, by 0.13 eV on average (10% of the gap), while HISS's and r²SCAN's failed it. HSE06's differences within a host missed by 0.14 eV, nearly their own mean size, its only three in oxides were about 0.4 eV too shallow, and no gate oxide or silicon nitride was checked."], "members": [{"member": "(+1/0)", "note": "Its own record has further notes. It's outside the gap in r²SCAN.", "HSE06": 0.21, "DD-r²SCAN": 0.7, "HISS": 0.58, "r²SCAN": -0.09}, {"member": "(0/-1)", "HSE06": 1.08, "DD-r²SCAN": 1.59, "HISS": 1.47, "r²SCAN": 0.75}], "agreement": {"margin": 0.03, "all methods": {"on_each_pair's_order": {"disagree": 0}}, "DD-r²SCAN against HSE06": {"on_each_member's_sign": {"agree": 2, "disagree": 0}, "on_each_pair's_order": {"disagree": 0}, "mean_difference": 0.5, "mean_absolute_difference_as_percent_of_the_mean_size": 77.5, "mean_absolute_difference_in_changes_between_members_as_percent_of_their_mean_size": 2.3}, "HISS against HSE06": {"on_each_member's_sign": {"agree": 2, "disagree": 0}, "on_each_pair's_order": {"disagree": 0}, "mean_difference": 0.38, "mean_absolute_difference_as_percent_of_the_mean_size": 58.9, "mean_absolute_difference_in_changes_between_members_as_percent_of_their_mean_size": 2.3}, "r²SCAN against HSE06": {"on_each_pair's_order": {"disagree": 0}, "mean_difference": -0.315, "mean_absolute_difference_as_percent_of_the_mean_size": 48.8, "mean_absolute_difference_in_changes_between_members_as_percent_of_their_mean_size": 3.4}}}, {"quantity": "the mean of the two charges' relaxation energies, in eV", "methods_and_checks": ["DFT, in supercells of 120 to 224 sites, with the screened hybrid HSE06, r²SCAN with 1/ε∞ of exact exchange (DD-r²SCAN), the middle-range hybrid HISS and plain r²SCAN. Each has its own band edges and its own curves, along the line between the two charges' minima. A small v is a vacancy. These missed their lab check: 20 in HSE06, mostly in GaN, were too large by 0.17 eV on average (53% of their mean), as an offset and not a factor, though changes within a host were good to 28%."], "members": [{"member": "(+1/0)", "note": "Its own record has further notes. r²SCAN's rests on an extended curve.", "HSE06": 0.62, "DD-r²SCAN": 0.76, "HISS": 0.89, "r²SCAN": 0.39}, {"member": "(0/-1)", "HSE06": 0.61, "DD-r²SCAN": 0.7, "HISS": 0.76, "r²SCAN": 0.48}], "agreement": {"margin": 0.03, "all methods": {"on_each_member's_sign": {"agree": 2, "disagree": 0}, "on_each_pair's_order": {"agree": 0}}, "DD-r²SCAN against HSE06": {"on_each_member's_sign": {"agree": 2, "disagree": 0}, "on_each_pair's_order": {"agree": 0, "disagree": 0}, "mean_difference": 0.115, "mean_absolute_difference_as_percent_of_the_mean_size": 18.7, "mean_absolute_difference_in_changes_between_members_as_percent_of_their_mean_size": null}, "HISS against HSE06": {"on_each_member's_sign": {"agree": 2, "disagree": 0}, "on_each_pair's_order": {"agree": 0, "disagree": 0}, "mean_difference": 0.21, "mean_absolute_difference_as_percent_of_the_mean_size": 34.1, "mean_absolute_difference_in_changes_between_members_as_percent_of_their_mean_size": null}, "r²SCAN against HSE06": {"on_each_member's_sign": {"agree": 2, "disagree": 0}, "on_each_pair's_order": {"agree": 0, "disagree": 0}, "mean_difference": -0.18, "mean_absolute_difference_as_percent_of_the_mean_size": 29.3, "mean_absolute_difference_in_changes_between_members_as_percent_of_their_mean_size": null}}}, {"quantity": "the classical barrier to capturing a hole, in eV, where the level is in the gap and the curves give one under 2.5", "methods_and_checks": ["DFT, in supercells of 120 to 224 sites, with the screened hybrid HSE06, r²SCAN with 1/ε∞ of exact exchange (DD-r²SCAN), the middle-range hybrid HISS and plain r²SCAN. Each has its own band edges and its own curves, along the line between the two charges' minima. A small v is a vacancy. These missed their lab check: half of 16 in HSE06 were 0.12 to 2.3 eV where the measured activation energy is under 0.09, so a high one doesn't show that the real capture is slow."], "members": [{"member": "(+1/0)", "note": "Its own record has further notes. DD-r²SCAN's rests on an extended curve.", "HSE06": 0.06, "DD-r²SCAN": 0.0, "HISS": 0.01}, {"member": "(0/-1)", "note": "DD-r²SCAN's rests on an extended curve.", "r²SCAN": 0.06}]}]}